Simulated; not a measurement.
{"formula": "CaPdO3", "space_group": "P6_322", "property": "band gap under pressure", "method": {"name": "r²SCAN, from cells of slightly less and more volume with the shape and atoms relaxed, at 0 K", "program": "dft", "known_error": "In our tests of r²SCAN on nine mostly stiff crystals without moments, the gap's dE/d ln V was on average 1.0 eV from the measured one and its dE/dP 7 meV per GPa, though a soft crystal's error per GPa can be many times that."}, "notes": ["The remaining notes are on the crystal's structure and ground state.", "In our tests on compounds of Rh, Ir, Pd, Pt or Au with oxygen or a halogen, the gap in r²SCAN was typically 30 to 50% narrower than HSE06's, which may itself be too wide."], "caution": "Some of these results are doubtful; see the notes after them.", "structure": {"cell": {"a": 5.423, "c": 5.312}, "sites": [["Ca", "2c", "1/3", "2/3", 0.25], ["Pd", "2b", 0, 0, 0.25], ["O", "6g", 0.7214, 0, 0]], "relaxed_in": "r²SCAN", "starting_structure": "a calculated one from the Alexandria database"}, "values": {"gap_slope_with_pressure_meV_per_GPa": 5.8, "gap_slope_with_log_volume_eV": -0.6, "least_direct_gap_slope_with_log_volume_eV": -0.24, "hydrostatic_bulk_modulus_GPa": 102}, "ground_state": {"method": "r²SCAN", "program": "dft", "energy_above_hull_meV_per_atom": 52, "band_gap_eV": 1.99, "magnetic_order": "none"}, "notes_on_the_results": {"notes": ["With 2% less and more volume (steps of 0.02 in ln V), and the shape and atoms relaxed, the pressure changes by +2.14 and −1.96 GPa, which is a bulk modulus of 102 GPa. Each 1% of volume changes a by 0.43% and c by 0.14%.", "The r²SCAN gap changes by +12 meV when squeezed and by −12 meV when stretched, so dE/d ln V is −0.60 eV and dE/dP is 5.8 meV per GPa.", "The least direct gap changes by +5 meV when squeezed and by −5 meV when stretched, so its dE/d ln V is −0.24 eV and its dE/dP is 2.3 meV per GPa.", "A slope of under 1 eV in the volume is within the method's error, so even its sign is unsure.", "The remaining notes are on the crystal's structure and ground state.", "The crystal lies 52 meV per atom above another structure of this formula, one built by analogy with a form of CaRhO₃, in space group P2_1/m."]}, "run_times": {"this_property": ["r²SCAN relaxation in a fixed cell, 5 runs (10 atoms, 7×7×7 k-mesh): from 7 s (1 step) to 35 s (3 steps) on 4 vCPUs, summing to 83 s.", "r²SCAN single point with band energies, 3 runs (10 atoms, 5×5×5 k-mesh): from 6 s (bands at 31 k-points) to 25 s (bands at 39 k-points) on 4 vCPUs, summing to 56 s.", "Together these used 9.3 vCPU-minutes."]}}